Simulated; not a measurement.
{"formula": "Cu2Cr3TiS8", "space_group": "R-3m", "property": "phonon spectrum", "method": {"name": "harmonic phonons by finite displacements in r²SCAN", "program": "The DFT code for the forces and phonopy 4.13 for the interpolation, with our own scripts for the force constants and sums", "known_error": "In our tests on crystals that r²SCAN makes magnetic metals, the highest optical frequency at Γ, without any longitudinal shift, was typically 4% from the measured one and at worst 19% (12 crystals), but it gave a stable ferromagnet (hcp Co) a large imaginary mode in two programs."}, "notes": ["The force constants are from frozen waves at 4 distinct wavevectors, on a superlattice that is at least 13 Å across.", "The electrons are smeared by 0.15 eV, which weakens any anomaly that comes from the Fermi surface.", "The sums over the modes are given whether or not the crystal survives to each temperature, and leave out anharmonicity, thermal expansion, the electrons' part and the spins' part.", "The k-points can move a metal's low modes far: in our tests a denser mesh raised one by half in one metal, and made a large imaginary one real in another.", "An instability that the Fermi surface causes between the calculated wavevectors could be missed, as could a weak one to a uniform strain.", "The Debye temperature is that of a Debye spectrum with the same mean frequency, and can lie far from the usual one, which rests on the sound waves.", "The dispersion's lines are in the reciprocal axes of the conventional cell, and run from Γ up to the wave that doubles the primitive cell. A point with * is interpolated, which is least sure for the lowest branches, and can make a real mode imaginary.", "Wavevectors q are in the reciprocal axes of the conventional cell.", "The remaining notes are on the crystal's structure and ground state.", "Without a U, r²SCAN can turn an insulating sulfide or selenide with moments into a metal, as r²SCAN did GaV₄S₈ in our tests, though most such metals had no gap in HSE06 either.", "r²SCAN can give a metal moments that are too large, or that the real one lacks, and can choose the wrong order."], "structure": {"cell": {"a": 7.054, "c": 16.823}, "sites": [["Cu", "6c", 0, 0, 0.3755], ["Cr", "9d", 0.5, 0, 0.5], ["Ti", "3a", 0, 0, 0], ["S", "6c", 0, 0, 0.2418], ["S", "18h", 0.159, 0.841, 0.0864]], "relaxed_in": "r²SCAN", "starting_structure": "a calculated one, made by putting other elements into a structure from the Materials Project or the Crystallography Open Database and relaxing it with the learned potential PET-OMat"}, "values": {"has_imaginary_modes": false, "highest_frequency_cm-1": 394, "optical_frequencies_at_gamma_cm-1": [99, 111, 111, 128, 128, 131, 131, 132, 132, 172, 172, 189, 227, 227, 235, 242, 242, 249, 250, 250, 267, 267, 271, 284, 287, 287, 291, 291, 296, 305, 305, 340, 340, 352, 368, 368, 369, 391, 393], "frequencies_at_zone_boundary_cm-1": {"q = (1/2, 0, 1/2)": [67, 70, 81, 98, 100, 101, 121, 125, 132, 136, 163, 169, 171, 178, 180, 191, 192, 228, 247, 247, 253, 257, 258, 262, 268, 270, 273, 287, 289, 292, 301, 304, 306, 316, 347, 348, 351, 351, 359, 370, 380, 394], "q = (0, 1/2, 1)": [75, 81, 86, 105, 105, 128, 128, 129, 132, 155, 164, 165, 166, 169, 177, 185, 185, 225, 242, 246, 258, 264, 267, 273, 274, 279, 280, 282, 286, 289, 300, 307, 310, 315, 342, 344, 357, 359, 365, 369, 374, 375], "q = (0, 0, 3/2)": [75, 75, 83, 83, 116, 124, 124, 126, 129, 152, 160, 169, 169, 171, 171, 216, 216, 244, 246, 246, 256, 262, 262, 270, 270, 271, 284, 285, 285, 297, 297, 301, 301, 318, 334, 334, 349, 358, 358, 370, 386, 388]}, "dispersion_cm-1": {"(ζ, 0, 0)": {"ζ = 0": [0, 0, 0, 99, 111, 111, 128, 128, 131, 131, 132, 132, 172, 172, 189, 227, 227, 235, 242, 242, 249, 250, 250, 267, 267, 271, 284, 287, 287, 291, 291, 296, 305, 305, 340, 340, 352, 368, 368, 369, 391, 393], "ζ = 3/4*": [67, 73, 93, 97, 109, 117, 118, 130, 134, 135, 149, 157, 172, 180, 185, 202, 207, 235, 246, 248, 250, 258, 261, 269, 270, 272, 280, 282, 289, 295, 296, 301, 308, 314, 340, 341, 349, 354, 366, 370, 381, 389], "ζ = 3/2": [75, 81, 86, 105, 105, 128, 128, 129, 132, 155, 164, 165, 166, 169, 177, 185, 185, 225, 242, 246, 258, 264, 267, 273, 274, 279, 280, 282, 286, 289, 300, 307, 310, 315, 342, 344, 357, 359, 365, 369, 374, 375]}, "(ζ, ζ, 0)": {"ζ = 0": [0, 0, 0, 99, 111, 111, 128, 128, 131, 131, 132, 132, 172, 172, 189, 227, 227, 235, 242, 242, 249, 250, 250, 267, 267, 271, 284, 287, 287, 291, 291, 296, 305, 305, 340, 340, 352, 368, 368, 369, 391, 393], "ζ = 1/3*": [71, 92, 93, 101, 101, 119, 121, 124, 132, 135, 159, 161, 176, 176, 181, 186, 202, 206, 247, 254, 255, 256, 261, 267, 269, 276, 280, 284, 287, 291, 303, 304, 312, 313, 347, 348, 349, 354, 363, 372, 374, 385], "ζ = 1/2": [75, 81, 86, 105, 105, 128, 128, 129, 132, 155, 164, 165, 166, 169, 177, 185, 185, 225, 242, 246, 258, 264, 267, 273, 274, 279, 280, 282, 286, 289, 300, 307, 310, 315, 342, 344, 357, 359, 365, 369, 374, 375]}, "(0, 0, ζ)": {"ζ = 0": [0, 0, 0, 99, 111, 111, 128, 128, 131, 131, 132, 132, 172, 172, 189, 227, 227, 235, 242, 242, 249, 250, 250, 267, 267, 271, 284, 287, 287, 291, 291, 296, 305, 305, 340, 340, 352, 368, 368, 369, 391, 393], "ζ = 3/4*": [43, 43, 85, 104, 104, 109, 124, 124, 129, 133, 149, 149, 176, 176, 189, 219, 219, 239, 246, 246, 253, 254, 254, 272, 274, 274, 278, 282, 282, 294, 294, 302, 302, 308, 337, 337, 350, 363, 363, 371, 388, 392], "ζ = 3/2": [75, 75, 83, 83, 116, 124, 124, 126, 129, 152, 160, 169, 169, 171, 171, 216, 216, 244, 246, 246, 256, 262, 262, 270, 270, 271, 284, 285, 285, 297, 297, 301, 301, 318, 334, 334, 349, 358, 358, 370, 386, 388]}}, "density_of_states": {"bin_width_cm-1": 20, "percent_of_modes": [0, 0, 1, 3, 4, 6, 9, 4, 7, 5, 2, 2, 10, 11, 9, 8, 1, 8, 7, 3]}, "mean_frequency_cm-1": 235, "mean_frequency_by_element_cm-1": {"Cu": 147, "Cr": 218, "Ti": 175, "S": 271}, "debye_temperature_of_the_mean_frequency_K": 451, "widest_gap_cm-1": 16, "branch_groups": [{"branches": 34, "range_cm-1": [0, 318], "kinetic_energy_percent": {"S": 51, "Cr": 24, "Cu": 17}}, {"branches": 8, "range_cm-1": [334, 394], "kinetic_energy_percent": {"S": 82, "Cr": 10}}], "zero_point_energy_meV_per_atom": 43.7, "vibrational_free_energy_meV_per_atom": {"50 K": 43, "100 K": 41, "200 K": 29, "298 K": 7, "600 K": -102, "1000 K": -305}, "vibrational_entropy_J_per_K_mol_atoms": {"50 K": 1.6, "100 K": 6.6, "200 K": 17.5, "298 K": 25.8, "600 K": 42.2, "1000 K": 54.7}, "isochoric_heat_capacity_J_per_K_mol_atoms": {"50 K": 3.9, "100 K": 11.3, "200 K": 19.4, "298 K": 22.2, "600 K": 24.2, "1000 K": 24.7}, "isochoric_specific_heat_at_298_K_J_per_g_K": 0.528, "mean_on_site_force_constant_N_per_m": {"Cu": 96, "Cr": 167, "Ti": 111, "S": 151}, "rms_displacement_along_one_axis_at_298_K_Å": {"Cu": 0.093, "Cr": 0.08, "Ti": 0.108, "S": 0.082}, "rms_displacement_along_one_axis_at_0_K_Å": {"Cu": 0.046, "Cr": 0.043, "Ti": 0.052, "S": 0.048}, "rms_displacement_by_axis_at_298_K_Å": {"Cu": {"c": 0.09, "perpendicular to c": 0.095}, "Cr": {"c": 0.081, "perpendicular to c": 0.079}, "Ti": {"c": 0.125, "perpendicular to c": 0.098}, "S": {"c": 0.081, "perpendicular to c": 0.082}}}, "ground_state": {"method": "r²SCAN", "program": "dft", "energy_above_hull_meV_per_atom": 2, "magnetic_order": "ferromagnetic"}, "notes_on_the_results": {"notes": ["The zone's boundary is listed only where a wave doubles the cell. The softest mode there has 46% of its kinetic energy on Ti, 32% on S and 13% on Cr, and moves the atoms mostly along c. Ti moves furthest.", "The forces are those of its calculated ferromagnetic order at 0 K."]}, "run_times": {"this_property": ["r²SCAN single point, 48 runs (spin-polarised): from 14 s (14 atoms, 6×6×6 k-mesh) to 1.9 min (28 atoms, 108 k-points) on 16 vCPUs (AMD EPYC), summing to 60 min.", "phonopy, phonon spectrum and thermal properties from given force constants (14 atoms): 2 s on 4 vCPUs (AMD EPYC).", "phonopy, phonon density of states from given force constants (14 atoms): 2 s on 4 vCPUs (AMD EPYC).", "phonopy, phonon dispersion from given force constants (14 atoms): 2 s on 4 vCPUs (AMD EPYC).", "Together these used 16 vCPU-hours."]}}